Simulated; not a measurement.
{"formula": "CdTiO3", "space_group": "Pna2_1", "property": "spin–orbit splittings at the band edges", "method": {"name": "r²SCAN with spin–orbit coupling", "program": "dft", "known_error": "In our tests on 11 semiconductors with no atom heavier than tellurium, r²SCAN's split-off energies were typically 5% under the measured ones (in Carrier and Wei, arXiv:cond-mat/0403409), while its gaps are usually too narrow, and its spin splittings have had only one test against measurement (Sakano et al., arXiv:1205.3005)."}, "notes": ["The bands, and so the gap, were made self-consistent with spin–orbit coupling, with no atom moved.", "The remaining notes are on the crystal's structure and ground state.", "A real form can lie above another if it is made at high pressure or temperature. DFT can also misrank two forms, as r²SCAN puts rutile above anatase, and hcp Co above bcc.", "The gap in r²SCAN is typically 20 to 30% too narrow, by our tests."], "caution": "The crystal's structure or ground state is in some doubt; see the notes after the results.", "structure": {"cell": {"a": 5.428, "b": 5.302, "c": 7.67}, "sites": [["Cd", "4a", 0.0396, 0.0103, 0], ["Ti", "4a", 0.0072, 0.499, 0.2517], ["O", "4a", 0.0295, 0.4071, 0.4883], ["O", "4a", 0.1926, 0.8021, 0.2872], ["O", "4a", 0.2157, 0.7951, 0.6902]], "relaxed_in": "r²SCAN", "starting_structure": "a calculated one from the Materials Project"}, "values": {"r²SCAN_gap_without_the_coupling_eV": 2.86, "r²SCAN_gap_with_the_coupling_eV": 2.86, "valence_top_at": "Γ", "conduction_bottom_at": "Γ", "valence_spin_splitting_meV": 0, "valence_spin_splitting_coefficient_α_eV_Å": "under 0.05", "conduction_spin_splitting_meV": 0, "conduction_spin_splitting_coefficient_α_eV_Å": 0.09}, "measured": ["Measured on CdTiO3 (phase not stated): band gap 2.8 eV.", "Measured on TiCdO3 (Pnma): band gap 2.8 eV (powder, diffuse reflectance)."], "ground_state": {"method": "r²SCAN", "program": "dft", "energy_above_hull_meV_per_atom": 26, "magnetic_order": "none"}, "notes_on_the_results": {"notes": ["Without the coupling, neither edge is a threefold level that lies clear of the other bands, so no split-off energy is given.", "Spins at the valence edge: the band's two branches lie within 1 meV of each other. Near Γ they have no splitting that is linear in k, or one with a coefficient under 0.05 eV Å. The fit gives about 0.017, which is too small to be resolved here.", "Spins at the conduction edge: the band's two branches lie within 1 meV of each other. Near Γ they part by 2αk, with a linear coefficient α of 0.09 eV Å across [0 0 1] and next to nothing along it. The spins turn the opposite way to k as k goes round the point, in Dresselhaus's pattern. Their component along any one axis makes up at most 56% of their squared length, with each direction of k weighted by its splitting squared. Rashba's pattern makes up 0% of the spins' squared length, with the same weights.", "The remaining notes are on the crystal's structure and ground state.", "The crystal lies 26 meV per atom above another structure of this formula, one from the Materials Project in space group R-3."]}, "run_times": {"this_property": ["r²SCAN+SOC single point with band energies (20 atoms, 36 k-points, with a search for the band edges over many further k-points): 82 s on 16 vCPUs (AMD EPYC)."]}}